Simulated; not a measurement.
{"material": "Ti₃Rh₅ on 6H-SiC(0001)", "family": "contacts to silicon carbide", "design": {"semiconductor": "6H-SiC", "face": "(0001)", "contact": "Ti3Rh5"}, "name": "Ti₃Rh₅ on 6H-SiC(0001)", "semiconductor": "6H-SiC", "semiconductor_face": "(0001)", "contact": "Ti3Rh5", "contact_structure": "relaxed from COD 1523696", "contact_space_group": "Pbam", "spin": "none, so any magnetic order is left out", "terminating_element": null, "segregated_element": null, "method": "Periodic cells of alternating semiconductor and contact, each with two interfaces and its own orientation of the contact, which takes the strain. The learned potential PET-MAD chose each cell's endings and arrangement. Our DFT code then relaxed all but the semiconductor's middle in r²SCAN (PAW, 480 eV). A barrier joins r²SCAN's Fermi level to the bulk's HSE06 band edges through the electrostatic potential in that middle, with spin–orbit coupling in the valence edge. It is the named face's, and the interface energy is the mean of that face's and the opposite one's. The interface energy is against the bulk semiconductor and the strained contact, whose strain energy is the learned potential's, at the chemical potentials given, which are in the middle of any range that is left free, and against the pure element for any added atoms. That with no reservoir has each cell at the potentials that favour it least, of those that the two crystals allow. A relaxation has settled once its forces are under 0.12 eV/Å and the next step promises under 0.03 eV, or once they are under 0.35 eV/Å and two steps have gained under 0.03 eV.", "check_against_measurements": {"summary": "This method failed its comparison with measurements on such contacts. Against 8 published barriers of cleanly laid or reacted contacts on bare 6H-SiC, it was 0.39 eV off (root mean square), and 0.18 eV too high on average. Seven more, on oxygen-covered 3C-SiC, were 0.71 eV too low. Over all 15, the difference between two contacts was 0.51 eV off, which is worse than the 0.41 eV of predicting none, and had the right sign in only 12 of 23 pairs that differ by 0.2 eV or more. Most compounds, and interface energies, are unchecked. The calculated gaps are 0.11 to 0.14 eV under the measured ones in Hara's thesis (Kyoto University). So these values are this method's, and aren't known to be a real contact's.", "properties": {}}, "notes": ["with one cell, the barrier is that of the arrangement found, and another search could give a different one", "on this polar face the barrier is rough, as the potential's slope in the semiconductor's middle is followed in a straight line to the face", "every interface is clean and at 0 K; the search lets the outer 3 to 4 Å of each crystal mix, which for a reactive metal can take up most or all of the contact, as that may be only 11 Å thick", "the search is short and can miss the lowest arrangement, and the barriers have no image lowering or band bending", "the k-mesh is shifted to leave out the zone's centre, so states at a band's very edge aren't sampled; a negative barrier means that the Fermi level lies in the band, and its size is rough", "VASP supplied the band edges' small steps from the k-mesh to the true extrema, and the spin–orbit shift", "the search could add or remove outer atoms, so the element that meets the contact needn't be the one that usually ends this face"], "electron_barrier_eV": 1.06, "hole_barrier_eV": 1.85, "hse06_band_gap_eV": 2.91, "interface_energy_J_per_m2": 1.45, "interface_energy_with_no_reservoir_J_per_m2": 1.98, "values_are": "means over the cells", "cells_without_a_result": 0, "barrier_standard_error_eV": 0.27, "barrier_standard_error_is": "from the 0.27 eV by which such a contact's cells usually scatter", "chemical_potentials_against_the_elements_eV": {"Si": -0.36, "C": -0.36, "Ti": -1.12, "Rh": -0.67}, "cells": [{"contact_face": "(010)", "contact_strains_percent": [-0.1, -0.7], "area_angstrom2": 65.6, "formula": "C64Rh45Si73Ti26", "electron_barrier_eV": 1.06, "hole_barrier_eV": 1.85, "interface_energy_J_per_m2": 1.45, "rough_electron_barrier_at_the_opposite_face_eV": 1.36, "k_mesh": [6, 2, 1], "largest_force_eV_per_angstrom": 0.118, "relaxation_settled": true, "thickest_mixed_layer_angstrom": 0.3, "contact_atoms": 71, "contact_atoms_over_3.6_angstrom_from_the_semiconductors": 47, "structure_from_the_learned_potential": {"lattice_angstrom": [[0.0, 5.329, 0.0], [-12.307, 0.0, 0.0], [-0.199, 0.372, 37.828]], "species": ["Rh", "Ti", "Rh", "Ti", "Ti", "Rh", "Rh", "Rh", "Rh", "Ti", "Ti", "Ti", "Rh", "Rh", "Rh", "Rh", "Rh", "Rh", "Si", "Si", "Si", "Si", "Si", "Si", "Si", "Si", "C", "C", "C", "C", "C", "C", "C", "C", "Si", "Si", "Si", "Si", "Si", "Si", "Si", "Si", "C", "C", "C", "C", "C", "C", "C", "C", "Si", "Si", "Si", "Si", "Si", "Si", "Si", "Si", "C", "C", "C", "C", "C", "C", "C", "C", "Si", "Si", "Si", "Si", "Si", "Si", "Si", "Si", "C", "C", "C", "C", "C", "C", "C", "C", "Si", "Si", "Si", "Si", "Si", "Si", "Si", "Si", "C", "C", "C", "C", "C", "C", "C", "C", "Si", "Si", "Si", "Si", "Si", "Si", "Si", "Si", "C", "C", "C", "C", "C", "C", "C", "C", "Si", "Si", "Si", "Si", "Si", "Si", "Si", "Si", "C", "C", "C", "C", "C", "C", "C", "C", "Si", "Si", "Si", "Si", "Si", "Si", "Si", "Si", "C", "C", "C", "C", "C", "C", "C", "C", "Si", "Si", "Si", "Si", "Si", "Si", "Si", "Si", "Rh", "Ti", "Ti", "Rh", "Rh", "Si", "Rh", "Rh", "Ti", "Ti", "Ti", "Rh", "Rh", "Rh", "Rh", "Ti", "Ti", "Ti", "Rh", "Rh", "Rh", "Rh", "Rh", "Rh", "Ti", "Ti", "Ti", "Rh", "Rh", "Rh", "Ti", "Ti", "Ti", "Rh", "Rh", "Rh", "Rh", "Rh", "Rh", "Ti", "Ti", "Ti", "Rh", "Rh", "Rh", "Rh", "Rh", "Rh", "Ti", "Ti", "Ti", "Rh", "Rh", "Rh"], "cartesian_positions_angstrom": [[-1.307, 0.874, -14.002], [-9.528, 3.548, -13.954], [-9.535, 0.948, -13.873], [-1.326, 3.596, -13.859], [-5.458, 3.661, -13.665], [-5.447, 0.989, -13.697], [-11.547, 4.542, -12.848], [-7.62, 4.6, -12.765], [-3.29, 4.47, -12.651], [-11.593, 1.837, -12.59], [-3.206, 1.688, -12.504], [-7.563, 1.804, -12.225], [-1.301, 0.617, -11.21], [-9.5, 3.353, -11.205], [-4.987, 2.686, -11.159], [-5.711, 0.022, -11.146], [-10.066, 0.63, -11.065], [-0.862, 3.264, -11.033], [-7.76, 4.611, -10.036], [-2.876, 2.049, -9.89], [-11.194, 4.275, -9.847], [-11.976, 1.619, -9.811], [-4.356, 4.369, -9.63], [-6.368, 1.639, -9.635], [-8.79, 1.833, -9.622], [-2.031, 4.534, -9.558], [-7.706, 4.446, -7.998], [-3.05, 1.789, -7.936], [-10.842, 4.408, -7.931], [-12.253, 1.746, -7.911], [-9.194, 1.798, -7.816], [-6.137, 1.764, -7.799], [-4.634, 4.433, -7.781], [-1.574, 4.469, -7.767], [-9.256, 5.308, -7.32], [-1.51, 2.658, -7.267], [-10.756, 2.66, -7.244], [-6.187, 5.306, -7.237], [-4.589, 2.652, -7.229], [-0.012, 5.323, -7.227], [-7.67, 2.696, -7.221], [-3.105, 0.028, -7.184], [-9.24, -0.011, -5.391], [-10.767, 2.665, -5.352], [-6.174, 5.321, -5.341], [-7.685, 2.68, -5.337], [-3.088, 5.345, -5.312], [-4.602, 2.655, -5.338], [0.002, 0.002, -5.339], [-1.528, 2.656, -5.362], [-10.767, 4.44, -4.722], [0.006, 1.777, -4.716], [-7.706, 4.444, -4.714], [-9.229, 1.771, -4.733], [-4.624, 4.438, -4.714], [-6.152, 1.774, -4.718], [-1.538, 4.44, -4.72], [-3.068, 1.783, -4.704], [-10.768, 4.441, -2.831], [0.0, 1.776, -2.831], [-7.692, 4.441, -2.831], [-9.23, 1.776, -2.831], [-4.615, 4.441, -2.831], [-6.153, 1.776, -2.831], [-1.538, 4.441, -2.831], [-3.077, 1.776, -2.831], [0.0, 3.553, -2.204], [-1.538, 0.888, -2.204], [-9.23, 3.553, -2.204], [-10.768, 0.888, -2.204], [-6.153, 3.553, -2.204], [-7.692, 0.888, -2.204], [-3.077, 3.553, -2.204], [-4.615, 0.888, -2.204], [0.0, 3.553, -0.317], [-1.538, 0.888, -0.317], [-9.23, 3.553, -0.317], [-10.768, 0.888, -0.317], [-6.153, 3.553, -0.317], [-7.692, 0.888, -0.317], [-3.077, 3.553, -0.317], [-4.615, 0.888, -0.317], [-9.23, 0.0, 0.314], [-10.768, 2.664, 0.314], [-6.153, 5.329, 0.314], [-7.692, 2.664, 0.314], [-3.077, 5.329, 0.314], [-4.615, 2.664, 0.314], [0.0, 0.0, 0.314], [-1.538, 2.664, 0.314], [-9.23, 0.0, 2.206], [-10.768, 2.664, 2.206], [-6.153, 5.329, 2.206], [-7.692, 2.664, 2.206], [-3.077, 5.329, 2.206], [-4.615, 2.664, 2.206], [0.0, 0.0, 2.206], [-1.538, 2.664, 2.206], [0.0, 3.553, 2.831], [-1.538, 0.888, 2.831], [-9.23, 3.553, 2.831], [-10.768, 0.888, 2.831], [-6.153, 3.553, 2.831], [-7.692, 0.888, 2.831], [-3.077, 3.553, 2.831], [-4.615, 0.888, 2.831], [-0.003, 3.558, 4.724], [-1.539, 0.894, 4.716], [-9.231, 3.552, 4.727], [-10.766, 0.891, 4.72], [-6.152, 3.552, 4.727], [-7.692, 0.878, 4.722], [-3.074, 3.558, 4.724], [-4.618, 0.891, 4.72], [-10.772, 4.447, 5.345], [0.002, 1.777, 5.341], [-7.692, 4.43, 5.362], [-9.221, 1.772, 5.345], [-4.612, 4.447, 5.346], [-6.162, 1.772, 5.345], [-1.539, 4.455, 5.346], [-3.079, 1.777, 5.341], [-6.172, 1.764, 7.236], [-9.211, 1.764, 7.235], [-3.081, 1.781, 7.231], [-12.302, 1.781, 7.231], [-10.777, 4.448, 7.238], [-4.606, 4.448, 7.239], [-1.538, 4.472, 7.247], [-7.691, 4.417, 7.27], [-4.64, 2.662, 7.825], [-10.742, 2.662, 7.824], [-1.538, 2.692, 7.819], [-6.147, 5.322, 7.87], [-9.236, 5.322, 7.869], [-7.692, 2.636, 7.918], [-12.304, 0.015, 7.895], [-3.078, 0.015, 7.894], [-4.656, 2.653, 9.684], [-10.728, 2.652, 9.683], [-1.539, 2.732, 9.686], [-6.137, 5.3, 9.764], [-9.247, 5.3, 9.762], [-7.694, 2.598, 9.879], [-12.304, 0.037, 9.839], [-3.081, 0.037, 9.839], [-3.079, 1.901, 10.294], [-12.305, 1.903, 10.295], [-7.692, 4.45, 10.355], [-4.63, 4.37, 10.412], [-10.752, 4.368, 10.412], [-6.083, 1.705, 10.527], [-9.304, 1.702, 10.531], [-1.539, 4.428, 10.517], [-7.682, 2.877, 12.279], [-12.122, 0.266, 12.258], [-3.251, 0.265, 12.262], [-11.874, 2.943, 12.454], [-3.498, 2.939, 12.457], [-7.686, 0.27, 12.544], [-9.787, 1.149, 13.097], [-5.585, 1.145, 13.116], [-5.623, 3.854, 13.388], [-9.744, 3.855, 13.389], [-1.531, 3.798, 13.621], [-1.532, 1.231, 13.791], [-11.715, 4.819, 14.67], [-3.65, 4.818, 14.673], [-7.682, 4.765, 14.688], [-7.68, 2.046, 14.964], [-11.673, 2.056, 15.051], [-3.688, 2.055, 15.059], [-1.53, 3.203, 15.997], [-5.684, 3.344, 15.943], [-9.679, 3.341, 15.942], [-1.536, 0.527, 16.402], [-5.65, 0.693, 16.236], [-9.712, 0.69, 16.232], [-11.744, 4.724, 17.282], [-3.63, 4.728, 17.294], [-7.674, 4.757, 17.283], [-11.754, 2.202, 17.634], [-3.615, 2.208, 17.643], [-7.677, 2.208, 17.603], [-1.542, 1.272, 18.757], [-5.643, 1.264, 18.749], [-9.71, 1.244, 18.729], [-1.54, 3.935, 18.754], [-5.651, 3.919, 18.777], [-9.701, 3.9, 18.77], [-11.773, 0.327, 19.841], [-3.609, 0.331, 19.881], [-7.664, 0.326, 19.878], [-11.774, 3.132, 20.201], [-3.618, 3.132, 20.266], [-7.657, 3.111, 20.274], [-1.542, 1.964, 21.142], [-5.635, 1.854, 21.264], [-9.711, 1.917, 21.183], [-1.562, 4.619, 21.543], [-5.644, 4.519, 21.58], [-9.693, 4.58, 21.497], [-11.75, 0.466, 22.434], [-3.651, 0.45, 22.522], [-7.657, 0.481, 22.526], [-11.799, 3.024, 22.78], [-3.628, 3.011, 22.896], [-7.616, 2.999, 22.937]]}, "structure_relaxed_in_r2scan": {"lattice_angstrom": [[0.0, 5.329, 0.0], [-12.307, 0.0, 0.0], [-0.217, 0.419, 37.855]], "species": ["Rh", "Ti", "Rh", "Ti", "Ti", "Rh", "Rh", "Rh", "Rh", "Ti", "Ti", "Ti", "Rh", "Rh", "Rh", "Rh", "Rh", "Rh", "Si", "Si", "Si", "Si", "Si", "Si", "Si", "Si", "C", "C", "C", "C", "C", "C", "C", "C", "Si", "Si", "Si", "Si", "Si", "Si", "Si", "Si", "C", "C", "C", "C", "C", "C", "C", "C", "Si", "Si", "Si", "Si", "Si", "Si", "Si", "Si", "C", "C", "C", "C", "C", "C", "C", "C", "Si", "Si", "Si", "Si", "Si", "Si", "Si", "Si", "C", "C", "C", "C", "C", "C", "C", "C", "Si", "Si", "Si", "Si", "Si", "Si", "Si", "Si", "C", "C", "C", "C", "C", "C", "C", "C", "Si", "Si", "Si", "Si", "Si", "Si", "Si", "Si", "C", "C", "C", "C", "C", "C", "C", "C", "Si", "Si", "Si", "Si", "Si", "Si", "Si", "Si", "C", "C", "C", "C", "C", "C", "C", "C", "Si", "Si", "Si", "Si", "Si", "Si", "Si", "Si", "C", "C", "C", "C", "C", "C", "C", "C", "Si", "Si", "Si", "Si", "Si", "Si", "Si", "Si", "Rh", "Ti", "Ti", "Rh", "Rh", "Si", "Rh", "Rh", "Ti", "Ti", "Ti", "Rh", "Rh", "Rh", "Rh", "Ti", "Ti", "Ti", "Rh", "Rh", "Rh", "Rh", "Rh", "Rh", "Ti", "Ti", "Ti", "Rh", "Rh", "Rh", "Ti", "Ti", "Ti", "Rh", "Rh", "Rh", "Rh", "Rh", "Rh", "Ti", "Ti", "Ti", "Rh", "Rh", "Rh", "Rh", "Rh", "Rh", "Ti", "Ti", "Ti", "Rh", "Rh", "Rh"], "cartesian_positions_angstrom": [[-1.283, 0.862, -13.999], [-9.507, 3.478, -13.923], [-9.513, 0.876, -13.901], [-1.321, 3.561, -13.867], [-5.44, 3.594, -13.688], [-5.434, 0.929, -13.757], [-11.537, 4.522, -12.839], [-7.568, 4.54, -12.788], [-3.284, 4.444, -12.678], [-11.571, 1.843, -12.586], [-3.218, 1.647, -12.508], [-7.583, 1.754, -12.189], [-1.349, 0.61, -11.198], [-9.466, 3.425, -11.182], [-4.978, 2.711, -11.159], [-5.69, 0.026, -11.146], [-10.112, 0.671, -11.055], [-0.871, 3.263, -11.053], [-7.749, 4.648, -10.001], [-2.869, 2.103, -9.886], [-11.205, 4.271, -9.854], [-12.036, 1.615, -9.808], [-4.338, 4.371, -9.622], [-6.356, 1.648, -9.66], [-8.815, 1.864, -9.637], [-2.017, 4.523, -9.543], [-7.7, 4.452, -7.98], [-3.051, 1.793, -7.94], [-10.844, 4.417, -7.934], [-12.262, 1.754, -7.908], [-9.193, 1.805, -7.819], [-6.142, 1.766, -7.814], [-4.636, 4.438, -7.779], [-1.572, 4.472, -7.752], [-9.256, 5.316, -7.323], [-1.518, 2.664, -7.262], [-10.762, 2.669, -7.253], [-6.183, 5.313, -7.236], [-4.591, 2.658, -7.239], [-0.012, 5.329, -7.226], [-7.67, 2.695, -7.222], [-3.101, 0.029, -7.188], [-9.239, -0.008, -5.388], [-10.768, 2.668, -5.353], [-6.172, 5.327, -5.338], [-7.683, 2.682, -5.334], [-3.089, 5.349, -5.31], [-4.603, 2.658, -5.34], [0.003, 0.007, -5.335], [-1.529, 2.656, -5.355], [-10.768, 4.442, -4.726], [0.006, 1.778, -4.718], [-7.703, 4.448, -4.719], [-9.229, 1.775, -4.738], [-4.624, 4.442, -4.719], [-6.149, 1.778, -4.72], [-1.538, 4.443, -4.725], [-3.071, 1.783, -4.708], [-10.768, 4.441, -2.831], [0.0, 1.776, -2.831], [-7.692, 4.441, -2.831], [-9.23, 1.776, -2.831], [-4.615, 4.441, -2.831], [-6.153, 1.776, -2.831], [-1.538, 4.441, -2.831], [-3.077, 1.776, -2.831], [0.0, 3.553, -2.204], [-1.538, 0.888, -2.204], [-9.23, 3.553, -2.204], [-10.768, 0.888, -2.204], [-6.153, 3.553, -2.204], [-7.692, 0.888, -2.204], [-3.077, 3.553, -2.204], [-4.615, 0.888, -2.204], [0.0, 3.553, -0.317], [-1.538, 0.888, -0.317], [-9.23, 3.553, -0.317], [-10.768, 0.888, -0.317], [-6.153, 3.553, -0.317], [-7.692, 0.888, -0.317], [-3.077, 3.553, -0.317], [-4.615, 0.888, -0.317], [-9.23, 0.0, 0.314], [-10.768, 2.664, 0.314], [-6.153, 5.329, 0.314], [-7.692, 2.664, 0.314], [-3.077, 5.329, 0.314], [-4.615, 2.664, 0.314], [0.0, 0.0, 0.314], [-1.538, 2.664, 0.314], [-9.23, 0.0, 2.206], [-10.768, 2.664, 2.206], [-6.153, 5.329, 2.206], [-7.692, 2.664, 2.206], [-3.077, 5.329, 2.206], [-4.615, 2.664, 2.206], [0.0, 0.0, 2.206], [-1.538, 2.664, 2.206], [0.0, 3.553, 2.831], [-1.538, 0.888, 2.831], [-9.23, 3.553, 2.831], [-10.768, 0.888, 2.831], [-6.153, 3.553, 2.831], [-7.692, 0.888, 2.831], [-3.077, 3.553, 2.831], [-4.615, 0.888, 2.831], [-0.004, 3.558, 4.724], [-1.538, 0.895, 4.715], [-9.233, 3.553, 4.722], [-10.765, 0.893, 4.716], [-6.15, 3.553, 4.722], [-7.692, 0.879, 4.715], [-3.072, 3.558, 4.724], [-4.618, 0.893, 4.716], [-10.774, 4.449, 5.346], [0.002, 1.777, 5.341], [-7.691, 4.43, 5.355], [-9.22, 1.774, 5.342], [-4.609, 4.449, 5.346], [-6.163, 1.774, 5.342], [-1.538, 4.459, 5.353], [-3.078, 1.777, 5.341], [-6.169, 1.764, 7.226], [-9.213, 1.764, 7.226], [-3.08, 1.784, 7.228], [-12.302, 1.783, 7.228], [-10.778, 4.453, 7.234], [-4.604, 4.453, 7.234], [-1.538, 4.48, 7.255], [-7.691, 4.419, 7.252], [-4.64, 2.666, 7.822], [-10.742, 2.666, 7.822], [-1.538, 2.698, 7.821], [-6.149, 5.32, 7.866], [-9.233, 5.32, 7.866], [-7.691, 2.639, 7.908], [-12.302, 0.022, 7.913], [-3.081, 0.022, 7.913], [-4.661, 2.652, 9.673], [-10.721, 2.652, 9.672], [-1.538, 2.738, 9.672], [-6.139, 5.294, 9.747], [-9.243, 5.294, 9.747], [-7.691, 2.592, 9.864], [-12.298, 0.056, 9.864], [-3.084, 0.057, 9.864], [-3.076, 1.937, 10.317], [-12.306, 1.937, 10.316], [-7.691, 4.444, 10.353], [-4.65, 4.359, 10.419], [-10.732, 4.358, 10.418], [-6.079, 1.697, 10.526], [-9.302, 1.697, 10.526], [-1.537, 4.418, 10.541], [-7.685, 2.907, 12.331], [-12.089, 0.254, 12.222], [-3.289, 0.252, 12.223], [-11.859, 2.936, 12.475], [-3.516, 2.934, 12.478], [-7.687, 0.241, 12.522], [-9.795, 1.119, 13.062], [-5.58, 1.117, 13.064], [-5.633, 3.852, 13.443], [-9.737, 3.854, 13.439], [-1.533, 3.799, 13.549], [-1.534, 1.227, 13.752], [-11.732, 4.874, 14.662], [-3.639, 4.874, 14.665], [-7.682, 4.822, 14.714], [-7.681, 2.054, 15.013], [-11.673, 2.089, 15.081], [-3.696, 2.088, 15.086], [-1.532, 3.259, 15.959], [-5.679, 3.396, 15.977], [-9.684, 3.397, 15.967], [-1.533, 0.584, 16.382], [-5.636, 0.743, 16.24], [-9.729, 0.744, 16.228], [-11.744, 4.752, 17.268], [-3.626, 4.754, 17.277], [-7.677, 4.787, 17.291], [-11.769, 2.235, 17.633], [-3.602, 2.237, 17.643], [-7.678, 2.235, 17.604], [-1.54, 1.259, 18.772], [-5.638, 1.253, 18.763], [-9.716, 1.244, 18.746], [-1.54, 3.93, 18.746], [-5.65, 3.916, 18.793], [-9.702, 3.906, 18.773], [-11.772, 0.275, 19.865], [-3.602, 0.278, 19.897], [-7.673, 0.281, 19.89], [-11.764, 3.095, 20.227], [-3.613, 3.09, 20.281], [-7.666, 3.07, 20.3], [-1.544, 1.898, 21.166], [-5.637, 1.818, 21.252], [-9.716, 1.845, 21.209], [-1.55, 4.547, 21.56], [-5.645, 4.486, 21.608], [-9.694, 4.505, 21.532], [-11.753, 0.418, 22.454], [-3.637, 0.419, 22.521], [-7.663, 0.415, 22.526], [-11.796, 2.966, 22.783], [-3.614, 2.962, 22.886], [-7.633, 2.936, 22.937]]}}], "notes_on_the_results": {"notes": ["the search could add or remove atoms at the chemical potentials given, as if from a reservoir, and the interface energy includes what that gained; had the two crystals been their only source, with pure elements left over, the same cells would give 1.98 J/m², or less if those elements reacted in turn"]}, "run_times": ["structure search with the learned potential PET-MAD (208 atoms): 2,400 s on 16 vCPUs (AMD EPYC).", "r²SCAN relaxation in our DFT code (208 atoms): 647 s on 16 vCPUs (Intel Xeon).", "r²SCAN single point in our DFT code (208 atoms): 1,006 s on 16 vCPUs (AMD EPYC)."]}